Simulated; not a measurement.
{"formula": "Mg6ZnGa", "space_group": "I4/mmm", "property": "relaxed structure and formation energy", "method": {"name": "r²SCAN", "program": "dft", "known_error": "On alloys and other crystals with few anions or none in our tests, it missed measured formation enthalpies by 0.05 eV per atom and volumes by 1.5% on average. Its competing phases and elements may have used any of our builds. Put on one zero, their energies agreed within 0.13 meV per atom in nine of ten, but about one magnetic run in fifty ended in another state."}, "notes": ["The hull is built from a list of measured and predicted phases of these elements, in the same method. Most of those were relaxed by a learned potential and then loosely by DFT, which in a few left the potential's cell as it was.", "The states at the Fermi level are averaged over about 0.1 eV.", "A label such as Mg1 counts that element's sites, in the structure's order.", "The formation energy is relative to hcp Mg, hcp Zn and α-Ga."], "structure": {"cell": {"a": 4.396, "c": 16.809}, "sites": [["Mg", "4e", 0, 0, 0.2491], ["Mg", "8g", 0, 0.5, 0.1104], ["Zn", "2a", 0, 0, 0], ["Ga", "2b", 0, 0, 0.5]], "relaxed_in": "r²SCAN", "before_relaxation": {"source": "a calculated one from the Alexandria database", "space_group": "I4/mmm", "cell": {"a": 4.668, "c": 15.384}, "sites": [["Mg", "4e", 0, 0, 0.2494], ["Mg", "8g", 0, 0.5, 0.1093], ["Zn", "2a", 0, 0, 0], ["Ga", "2b", 0, 0, 0.5]]}}, "values": {"formation_energy_eV_per_atom": -0.039, "energy_above_hull_meV_per_atom": 54, "cohesive_energy_eV_per_atom": 1.86, "band_gap_eV": 0.0, "states_at_fermi_level_per_eV_per_atom": 0.36, "unenhanced_sommerfeld_coefficient_mJ_per_K2_per_mol_of_atoms": 0.85, "density_g_per_cm3": 2.87, "volume_Å3_per_atom": 20.3, "magnetic_order": "none", "dimensions_of_bonding": 3, "is_polar": false, "nearest_neighbours_Å": {"Mg–Ga": 2.88, "Mg–Zn": 2.88, "Mg–Mg": 3.11}, "neighbours": {"Mg1": "12 Mg (4 at 3.11, 4 at 3.20 and 4 at 3.23 Å) [cuboctahedron]", "Mg2": "2 Zn at 2.88 Å, 2 Ga at 2.88 Å and 8 Mg (4 at 3.11, 2 at 3.20 and 2 at 3.23 Å) [cuboctahedron]", "Zn": "8 Mg at 2.88 Å and 4 Ga at 3.11 Å [cuboctahedron]", "Ga": "8 Mg at 2.88 Å and 4 Zn at 3.11 Å [cuboctahedron]"}, "lowest_mixture_of_other_formulas": [{"formula": "Mg5Ga2", "space_group": "Ibam", "share_of_atoms": 0.438, "formation_energy_eV_per_atom": -0.142, "structure_is_from": "the Materials Project"}, {"formula": "Mg", "share_of_atoms": 0.375}, {"formula": "MgZn2", "space_group": "P6_3/mmc", "share_of_atoms": 0.188, "formation_energy_eV_per_atom": -0.165, "structure_is_from": "the Materials Project"}], "energy_above_that_mixture_meV_per_atom": 54}, "notes_on_the_results": {"notes": ["DFT reaches this structure both by itself and after a learned potential has taken the relaxation's first steps. No distortion of lower symmetry was looked for, except any that an order of spins or orbitals brings, so the crystal may be unstable against one.", "Another structure of this formula, one from the Materials Project in space group Amm2, lies 19 meV per atom above the crystal.", "No moments survive from a start with parallel spins."]}, "run_times": {"relaxation_and_ground_state": ["The learned potential PET-MAD, first guess at the structure, which DFT may not use (8 atoms): 15 s on 4 vCPUs (AMD EPYC).", "r²SCAN single point, 5 runs (8 atoms): from 5 s (243 k-points, light settings) to 19 s (512 k-points) on 4 vCPUs (AMD EPYC), summing to 47 s.", "r²SCAN relaxation, 3 runs (8 atoms): from 11 s (100 k-points, 7 steps) to 18 s (243 k-points, 9 steps) on 4 vCPUs (AMD EPYC), summing to 45 s.", "r²SCAN relaxation (8 atoms, 512 k-points, 5 steps): 10 s on 16 vCPUs (AMD EPYC).", "r²SCAN single point with band energies (8 atoms, 400 k-points, bands at 157 k-points): 9 s on 16 vCPUs (AMD EPYC).", "Together these used 12 vCPU-minutes."]}}